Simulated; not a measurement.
{"formula": "Ba(OH)2", "space_group": "P2_1/c", "property": "Seebeck coefficient against doping and temperature", "of": {"carriers": "holes"}, "method": {"name": "Boltzmann equation at a constant relaxation time, on HSE06's bands with spin–orbit coupling, as our own script fitted them to its levels and r²SCAN's", "program": "The DFT code and BoltzTraP2 26.3.1", "known_error": "In our only tests with gaps over 1 eV in r²SCAN, on three oxides and TiCoSb, whose gaps reach 2.2 eV, it fell short of all 14 measured coefficients, typically by a third. Our checks add no k-points between the lines that a note describes, so a value can occasionally be off by several times what they show, above all where many bands cross near an edge, as in a supercell."}, "notes": ["Each mass is that of one parabolic band with as many holes and the same conductivity or Seebeck coefficient.", "The values without an axis are for grains of all orientations side by side. In so low a symmetry the axes are the conductivity's principal ones, which are found anew at each doping and temperature.", "While one sign of carrier conducts, the coefficient depends on how the relaxation time changes with energy, and not on its length. The second set of values has scattering in proportion to the density of states, which in doped crystals missed measurements by more, nearly always falling short, and sometimes had the wrong sign.", "Doping only moves the Fermi level in the static crystal's bands, which is crude at 10²¹ per cm³. Phonon drag and polarons are left out, and whether the crystal can be so doped or so heated isn't calculated.", "The remaining notes are on the crystal's structure and ground state.", "The gap in r²SCAN is typically 20 to 30% too narrow, by our tests."], "caution": "Some of these results are doubtful; see the notes after them.", "structure": {"cell": {"a": 6.774, "b": 7.875, "c": 11.023, "beta": 122.29}, "sites": [["Ba", "4e", 0.0362, 0.0508, 0.3186], ["Ba", "4e", 0.3551, 0.643, 0.6041], ["O", "4e", 0.1131, 0.1567, 0.105], ["O", "4e", 0.2654, 0.1378, 0.9148], ["O", "4e", 0.2963, 0.5078, 0.1199], ["O", "4e", 0.3101, 0.7017, 0.8394], ["H", "4e", 0.1825, 0.231, 0.6213], ["H", "4e", 0.1979, 0.1485, 0.9741], ["H", "4e", 0.4275, 0.0364, 0.6169], ["H", "4e", 0.457, 0.7408, 0.403]], "relaxed_in": "r²SCAN", "starting_structure": "a measured one, of the deuterated compound, from the Crystallography Open Database"}, "values": {"net_doping_per_cm3": [1e+18, 1e+19, 1e+20, 1e+21], "seebeck_coefficient_microvolt_per_K": {"300 K": [658, 460, 267, 99], "600 K": [767, 569, 372, 184], "900 K": [830, 631, 433, 240]}, "seebeck_coefficient_with_scattering_by_density_of_states_microvolt_per_K": {"300 K": [584, 386, 191, 19], "600 K": [694, 496, 298, 106], "900 K": [758, 560, 362, 166]}, "seebeck_coefficient_by_axis_microvolt_per_K": {"best conducting": {"300 K": [642, 444, 250, 74], "600 K": [745, 546, 349, 160], "900 K": [808, 610, 412, 219]}, "second": {"300 K": [687, 489, 296, 120], "600 K": [769, 571, 373, 177], "900 K": [817, 618, 420, 223]}, "third": {"300 K": [673, 476, 287, 165], "600 K": [851, 653, 457, 274], "900 K": [903, 705, 507, 311]}}, "conductivity_over_relaxation_time_1e18_per_ohm_m_s": {"300 K": [0.0057, 0.056, 0.53, 3.4], "600 K": [0.0023, 0.023, 0.23, 1.8], "900 K": [0.0014, 0.013, 0.13, 1.2]}, "conductivity_over_relaxation_time_by_axis_1e18_per_ohm_m_s": {"best conducting": {"300 K": [0.011, 0.11, 0.98, 5.5], "600 K": [0.0037, 0.037, 0.36, 2.8], "900 K": [0.0019, 0.019, 0.19, 1.7]}, "second": {"300 K": [0.005, 0.049, 0.48, 3.7], "600 K": [0.0023, 0.023, 0.23, 1.9], "900 K": [0.0013, 0.013, 0.13, 1.2]}, "third": {"300 K": [0.0015, 0.015, 0.14, 0.91], "600 K": [0.00093, 0.0093, 0.092, 0.87], "900 K": [0.0008, 0.008, 0.08, 0.78]}}, "fermi_level_below_the_valence_band_top_eV": {"300 K": [-0.14, -0.08, -0.02, 0.06], "600 K": [-0.36, -0.25, -0.13, 0.0], "900 K": [-0.61, -0.43, -0.26, -0.07]}, "conductivity_mass_in_electron_masses": {"300 K": [5.0, 5.0, 5.3, 8.4], "600 K": [12, 12, 12, 15], "900 K": [21, 21, 21, 23]}, "seebeck_mass_in_electron_masses": {"300 K": [3.6, 3.6, 3.6, 3.6], "600 K": [4.2, 4.2, 4.2, 4.2], "900 K": [4.5, 4.5, 4.5, 4.5]}, "highest_power_factor_over_relaxation_time_1e10_W_per_m_K2_s": {"300 K": 4.6, "600 K": 6.2, "900 K": 6.9}, "doping_at_that_power_factor_per_cm3": {"300 K": 3e+20, "600 K": 1e+21, "900 K": 1e+21}, "seebeck_coefficient_at_that_power_factor_microvolt_per_K": {"300 K": 180, "600 K": 186, "900 K": 240}, "gap_of_these_bands_eV": 6.32}, "ground_state": {"method": "r²SCAN", "program": "dft", "energy_above_hull_meV_per_atom": 0, "magnetic_order": "none"}, "notes_on_the_results": {"notes": ["The bands are r²SCAN's, corrected by a fit to HSE06's own levels at 36 k-points. Near the edges the fit misses a point that is left out of it by about 2 meV, on average.", "The bands have a gap of 6.32 eV, against a gap of 5.31 eV in r²SCAN with spin–orbit coupling.", "Within 0.3 eV of their top, the valence bands have maxima at Γ (one valley), at Γ (one valley, 0.14 eV lower), at the zone-boundary point k = (0.5, 0.5, −0.5) (one valley, 0.20 eV lower), at the zone-boundary point k = (0.5, 0, −0.5) (one valley, shared by 2 bands, 0.21 eV lower) and further off at other points. Here k is in the reciprocal axes of the conventional cell. Valleys with a barrier of under 15 meV between them count as one. Where two bands cross, the interpolation can make the crossing look like a valley.", "The sums count the calculated bands' states within 1.2 eV of the band edges, with BoltzTraP2's limit on the Fermi function's argument (fd._FD_XMAX) set to 60. For the second set, our script finds the mean squared velocity at each energy in bins of 0.005 meV, on up to eight randomly shifted k-meshes.", "BoltzTraP2 interpolated the bands from 561 k-points that symmetry leaves distinct, and misses further points near the edges by about 1 meV. The crystal's lattice planes lie up to 9.3 Å apart, so each k-point near a band edge was put on a line of 16 across the zone, at right angles to those planes. As a check, the sums were repeated with lines of half as many, and with a Fourier series that is smoother from one line to the next, each time with other random shifts. That changes the given tables of Seebeck coefficients and conductivities by 3% or less, with a coefficient's size taken as at least 86 μV/K and at most 500.", "The highest power factor is sought among the dopings of 10¹⁷ to 10²¹ per cm³ that give the coefficient the carriers' own sign, and leave the Fermi level within 0.5 eV of the gap. At 900 K it is still rising at one of those limits."]}, "run_times": {"this_property": ["r²SCAN+SOC single point with band energies, 4 runs (40 atoms, 24 k-points): from 34 s (bands at 6 k-points) to 99 s (bands at 66 k-points) on 16 vCPUs, summing to 3.9 min.", "Gaussian-process model of a hybrid's correction to the bands, 3 runs: 2 s each on 4 vCPUs (AMD EPYC), summing to 6 s.", "HSE06+SOC single point with band energies, 5 runs (40 atoms, 12 k-points, bands at 6 k-points, light settings): 1.9 to 2.6 min each on 32 vCPUs (Intel Xeon), summing to 12 min.", "r²SCAN+SOC single point with band energies, 6 runs (40 atoms, 24 k-points): from 2.2 min to 6.2 min (both of those: bands at 76 k-points) on 16 vCPUs (Intel Xeon), summing to 26 min.", "BoltzTraP2, band interpolation and Boltzmann transport, 3 runs (40 atoms, 36 bands): from 46 s (561 irreducible k-points) to 55 s (285 irreducible k-points) on 4 vCPUs (AMD EPYC), summing to 2.5 min.", "BoltzTraP2, band interpolation and search for valleys (40 atoms, 36 bands, 112 irreducible k-points): 5 s on 4 vCPUs (AMD EPYC).", "Together these used 14 vCPU-hours."]}}